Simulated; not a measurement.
{"formula": "W(PO4)F", "space_group": "C2/c", "property": "magnetic ground state among collinear orders", "method": {"name": "r²SCAN+U (U = 3 eV on W)", "program": "dft", "known_error": "On oxides and halides with a U in our tests, it told rightly whether a magnet has a net moment or is an antiferromagnet in 158 of 184, missed measured ordered moments by 0.3 μB on average, and gave an order to 10 of 11 that really have none. Its competing phases and elements may have used one too. Put on one zero, their energies agreed within 0.13 meV per atom in nine of ten, but about one magnetic run in fifty ended in another state."}, "notes": ["The moments are spins alone, and a site's is that within a sphere whose radius is about 0.4 of its atom's shortest bond. That holds only a third to three quarters of a 4d or 5d ion's spin.", "The values with spin–orbit coupling rest on a further run, with no atom moved and the spins started along c. All the others leave it out.", "The gap in r²SCAN+U may be too narrow, but a U on Mo or W can also open a gap in a crystal that is really a metal.", "The magnetic orders were compared without spin–orbit coupling, which is strong on W, and can change which is lowest."], "caution": "Some of these results are doubtful; see the notes after them.", "structure": {"cell": {"a": 7.1, "b": 7.883, "c": 7.542, "beta": 116.7}, "sites": [["W", "4c", 0.25, 0.25, 0], ["P", "4e", 0, 0.0899, 0.25], ["O", "8f", 0.048, 0.203, 0.1107], ["O", "8f", 0.193, 0.0203, 0.875], ["F", "4e", 0, 0.6566, 0.25]], "relaxed_in": "r²SCAN+U (U = 3 eV on W)", "starting_structure": "a calculated one from the Alexandria database"}, "values": {"magnetic_order": "antiferromagnetic", "kind_of_order_is_decided_in_this_method": true, "net_moment_μB_per_formula_unit": 0.0, "site_moments_μB": {"W": [0.96, -0.96]}, "with_spin_orbit": {"sizes_of_spin_moments_μB": {"W": 0.94}}, "without_it_on_the_same_k_points": {"sizes_of_spin_moments_μB": {"W": 0.96}}, "list_of_orders": [{"order": "the ground state's order (spins opposed in all of the W–W pairs at 3.85 Å and all at 5.30 Å)", "energy_meV_per_magnetic_atom": -10.3}, {"order": "spins opposed in all of the W–W pairs at 3.85 Å and none at 5.30 Å", "energy_meV_per_magnetic_atom": -7.5}, {"order": "spins opposed in half of the W–W pairs at 3.85 Å and none at 5.30 Å", "energy_meV_per_magnetic_atom": -3.7}, {"order": "parallel spins", "energy_meV_per_magnetic_atom": 0}]}, "ground_state": {"method": "r²SCAN+U", "program": "dft", "energy_above_hull_meV_per_atom": 0}, "notes_on_the_results": {"notes": ["By their coarse meshes of k-points, the list's energies can be several meV off.", "The crystal's relaxation began in space group P-1 with 14 atoms in the primitive cell, and ended within 0.03 Å of the higher symmetry of space group C2/c.", "Spins are opposed in all of the W–W pairs at 3.85 Å and in all at 5.30 Å. The spins form alternating (100) layers, 3.2 Å apart.", "This is the lowest state found from 19 collinear starts. The list's distances and energies, per W, are from rougher runs with fewer k-points, on one structure close to the final one. With the two compared states relaxed and with the full k-points, this state lies 9.3 meV per W below parallel spins. In rougher runs, whose k-points may differ, another magnetic order has nearly the lowest one's energy, and a gap in r²SCAN+U that is about 0.3 eV narrower. The list leaves out further states, from +0.4 up.", "The electrons with a U may settle in several states, and this is the lowest that a search found in this cell."]}}